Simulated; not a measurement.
{"formula": "Ti3Cu3O", "space_group": "Fd-3m", "property": "surface energy and work function", "of": {"face": "(1 1 0)", "terminations": ["Ti2Cu3O, with Cu at 1.32 Å beneath it as cut", "Cu, with 2 Ti at 0.15 Å beneath it as cut"]}, "method": {"name": "r²SCAN on a slab", "program": "dft", "known_error": "In our r²SCAN tests on four faces of Fe and Ni, work functions were 0.25 to 1.0 eV too low, and Fe's mean surface energy matched measurement; other magnets' are untested."}, "notes": ["Those differ slightly, which adds to the error of any difference between the runs, and can by itself fail a check.", "The slab was started in the crystal's magnetic order, and no other was tried at the face.", "The surface stress is rough: in our test on one face of a metal, it went from 0.8 to 1.9 N/m with the mesh and the thickness.", "The cut breaks 22.7 Ti–Ti (2.94 to 2.97 Å), 20.4 Ti–Cu (2.64 to 2.89 Å), 15.9 Cu–Cu (2.42 to 2.64 Å) and 6.8 Ti–O (2.09 Å) bonds per nm², for the two new faces together.", "The slab's two sides differ, so its energy and stress are their means, and any pair of numbers is in the order of the terminations.", "The slab is bare and stoichiometric. A learned potential (PET-OMat) chose its cut and starting positions, from which r²SCAN relaxed it, with its middle held. A reconstruction may have been missed, and no other thickness was tried.", "The remaining notes are on the crystal's structure and ground state.", "r²SCAN binds monovalent Cu in oxides too weakly against divalent Cu and the metal, by about 0.1 eV for each Cu atom in our test against measurement. So it makes Cu₂O unstable against CuO and Cu, though the real one is stable."], "caution": "The crystal's structure or ground state is in some doubt; see the notes after the results.", "structure": {"origin_choice": 2, "cell": {"a": 11.167}, "sites": [["Ti", "48f", 0.4389, 0.125, 0.125], ["Cu", "16c", 0, 0, 0], ["Cu", "32e", 0.2087, 0.2087, 0.2087], ["O", "16d", 0.5, 0.5, 0.5]], "relaxed_in": "r²SCAN", "starting_structure": "a measured one from the Crystallography Open Database", "slab": {"atoms": 84, "thickness_A": 11.8, "surface_cell": {"a": 7.9, "b": 11.17, "gamma": 90.0}}}, "values": {"mean_surface_energy_J_per_m2": 1.96, "work_function_eV": [3.67, 3.82], "mean_tensile_surface_stress_averaged_over_directions_N_per_m": 1.4, "outer_atoms_move_out_from_slab_middle_A": [{"Ti": -0.1, "Cu": -0.07, "O": -0.1}, {"Cu": -0.09}]}, "ground_state": {"method": "r²SCAN", "program": "dft", "energy_above_hull_meV_per_atom": 5, "magnetic_order": "ferromagnetic"}, "notes_on_the_results": {"notes": ["Another cut of this face gives 1.99 J/m², as the mean of its two sides.", "The remaining notes are on the crystal's structure and ground state.", "DFT often gives a metal weak moments that the real one lacks, so this one's may not be real."]}, "run_times": {"this_property": ["The learned potential PET-OMat, first guess at the structure, which DFT may not use (28 atoms): 7 s on 4 vCPUs (Intel Xeon).", "The learned potential PET-OMat, screening and relaxations of candidate slabs, 3 runs (at most 96 atoms): from 43 s to 49 s (both of those: 1 face) on 16 vCPUs (Intel Xeon), summing to 2.4 min.", "r²SCAN relaxation in a fixed cell, 2 runs (spin-polarised, cell with vacuum): 1.9 min (56 atoms, 25 k-points, 5 steps) and 7.5 min (84 atoms, 20 k-points, 6 steps) on 16 vCPUs (AMD EPYC).", "r²SCAN single point, 7 runs (spin-polarised): from 2.4 min (28 atoms, 539 k-points) to 6.5 min (84 atoms, 35 k-points, cell with vacuum) on 16 vCPUs (AMD EPYC), summing to 29 min.", "r²SCAN relaxation in a fixed cell, with its SCF unconverged (56 atoms, 25 k-points, spin-polarised, cell with vacuum): 39 min on 16 vCPUs (AMD EPYC).", "r²SCAN relaxation in a fixed cell, unfinished (56 atoms, 25 k-points, spin-polarised, cell with vacuum): 5.0 h on 32 vCPUs (AMD EPYC).", "r²SCAN relaxation in a fixed cell, 3 runs (spin-polarised, cell with vacuum): from 44 min (56 atoms, 25 k-points, 5 steps) to 5.1 h (84 atoms, 20 k-points, 6 steps) on 16 vCPUs (AMD EPYC), summing to 6.9 h.", "r²SCAN single point (84 atoms, 35 k-points, spin-polarised, cell with vacuum): 10 min on 16 vCPUs (AMD EPYC).", "Together these used 294 vCPU-hours.", "These runs were for 6 cuts of its faces together."]}}